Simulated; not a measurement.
{"property": "capture of carriers at a defect's level", "host": "β-Si₃N₄", "formula": "Si3N4", "space_group": "P6_3/m", "defect": "B on a site of Si next to B on a site of Si", "symbol": "B_Si–B_Si", "level": "(+1/0)", "series": ["Capture at the levels of B_Si–B_Si in β-Si₃N₄", "Capture at the (+1/0) level of B_Si in β-Si₃N₄, alone and with a neighbouring defect"], "method": "Every value is calculated by DFT, and not measured, in our plane-wave PAW DFT code. Each is under its method's name: the screened hybrid HSE06; DD-r²SCAN, which is r²SCAN with a share of 1/ε∞ = 0.248 of unscreened exact exchange; the middle-range hybrid HISS; or plain r²SCAN, whose gap is too narrow. The cell has 168 sites, on r²SCAN's lattice, with one mean-value k-point and smooth cutoffs centred on 480 eV (HSE06 and HISS) and 510 eV (DD-r²SCAN and r²SCAN). Each charge's start came from a search of many sites, shapes and spins in r²SCAN and HSE06, on an earlier build. HSE06 relaxed those starts. To find two states that a downhill path joins, one charge's structure is then given the other charge and relaxed. Each method relaxed both states at those spins, and followed each along the line through the minima, with closed shells kept unpolarised. Lower electronic states were searched for at both minima's structures, and not at the other points. The points take a looser SCF tolerance than the default, which moved a test's energy by under 0.2 meV. Where the carrier leaves its orbital on the defect, the difference of the two curves is extended as a straight line. Levels have Kumagai and Oba's correction (Phys. Rev. B 89, 195205), and count from that method's own band edges. The ions beyond the cell are added, as a second vibration that a point charge displaces, to the relaxation energies, Huang–Rhys factors, light, barriers and cross-sections. Cross-sections follow Alkauskas, Yan and Van de Walle (Phys. Rev. B 90, 075202), on each method's anharmonic curves. All take HSE06's electron–phonon coupling with the bands within 26 meV of the edge, uncorrected for the cell's charge, and a point charge's Sommerfeld factor at HSE06's harmonic mean mass. That analysis is by our own code. There is no spin–orbit coupling, dispersion term, vibrational entropy or narrowing of the gap by vibrations.", "lab_check": {"result": "This kind missed most of the marks that were set before it was compared with measurements. Only its levels passed. The figures are HSE06's, mostly for Si, Ge and GaN, and no gate oxide or silicon nitride was checked.", "levels": "Passed in HSE06 and DD-r²SCAN, and missed in the other two. 55 of 57 were found, and missed by 0.13 eV on average (10% of the gap), and by up to 0.67. DD-r²SCAN's missed by 0.13, HISS's by 0.18 and r²SCAN's by 0.28. Differences within a host missed by 0.14 eV, which is 90% of their mean size, though those over 0.2 eV had the right sign in 93% of pairs. The only three in oxides (Ga₂O₃ and ZnO) were all about 0.4 eV too shallow (34 to 71% of their depth). HSE06's gaps of GaN and AlN are 8% too narrow, and the other hybrids' 5 to 16% too wide. Oxides' gaps may be further off.", "relaxation_energies": "Missed. 20 were too large by 0.17 eV on average (53% of the measured mean), as an offset and not a factor, and the other hybrids' were larger still. In GaN about 0.07 eV of that comes from how the measured ones are defined. Changes within a host were good to 28%, and those over 0.1 eV had the right sign in 96% of pairs. Ten phonon energies were 37% too low, largely as they leave out the ions beyond the cell.", "light": "Missed. All 16 energies were too low, by 0.45 eV on average (17%; DD-r²SCAN's missed by 12% and HISS's by 11%) and by up to 1.3 in ZnO, though changes over 0.2 eV within a host all had the right sign. Ten widths in GaN were within 11% on average, but their order was unreliable.", "cross_sections": "Missed badly. 30 of 44 got a value. The 16 that release under three times their relaxation energy were off by a median factor of 10, and by up to 10⁵. The other 14 were off by a median factor of about 6,000, and by up to 10¹⁰ or more, nearly all too low, as were all 7 at attractive centres.", "barriers": "Missed. The cross-sections' own had a value for only 11, which missed by 0.02 eV on average, or as much as their size. Of the 16 classical barriers on the curves, 8 were under 0.1 eV, and the rest were 0.12 to 2.3 eV. So a high barrier or a small cross-section here doesn't show that the real capture is slow."}, "known_error": "A random sample, of 69 levels of 25 defects, was repeated in HSE06 in a cell about twice as large, at one k-point. In gaps over 2 eV the levels moved by 0.3% of the gap on average, the relaxation energies by 1.5% of their mean and the barriers by 5% of theirs. In narrower gaps those were 1.3%, 7% and 27%, the last mostly in a few cases. Cross-sections typically moved under twofold, but at worst by over 10⁵ (in Ge). By the later, fuller set of those repeats, about one in nine distances between the minima, and one in seven Huang–Rhys factors, moved by 10% or more. Searching 26 crossings in all coordinates changed their barriers by about 20% of their mean, and lowered 5 by over 0.1 eV. In a small cell, VASP's HSE06 repeated 172 sums of the two relaxation energies to 0.3% of their mean in the wider gaps, and to 0.5% in the narrower. In one more it ended in another electronic state, and was 55% higher. A barrier that rests on an extended curve is rough. Searching 61 defects again, with three times the random moves, found a lower state at 7 of their 183 stable charges (4%).", "definitions": "Q is the mass-weighted distance along the straight line from the higher charge's minimum (x = 0) to the lower's (x = 1). A charge's relaxation energy is its energy at the other's structure above its own minimum. Its phonon energy is from the cell's curvature along Q about that minimum, and its Huang–Rhys factor counts the phonons in its relaxation. A barrier on the curves is the least classical energy at which the two states meet, with the carrier at its band's edge. Tunnelling or a crossing off the line can make a real activation energy far lower, and a repulsive centre's field adds to it. Marcus's is (released − λ)²/4λ, for the mean relaxation energy λ, where the two are within twofold. A capture is inverted if it releases more than the final charge's relaxation energy. Light's energies are vertical ones, between the level and that band's edge. They're given where they lie in the gap and both charges keep the carrier on the defect, and don't show that it glows. A width is at half height, for a Gaussian. It takes one vibration along the line for all those in the cell, and so is narrower than they would give wherever soft and stiff ones both take part. A cross-section is for direct capture by many phonons alone, into one final structure, and is the coefficient over √(3kT/m), with the density-of-states mass. It leaves out capture through excited or hydrogen-like states, other vibrations, Auger capture and light, so a real one can be far larger. The carrier is taken to be in its band, though many oxides trap holes by themselves. A host's atom between the sites, with an empty site beside it, has sometimes just swung aside by about 1 Å, with its bonds whole. A small v is a vacancy.", "band_gap_eV": {"HSE06": 5.77, "DD-r²SCAN": 6.95, "HISS": 6.62, "r²SCAN": 4.99}, "level_above_valence_band_eV": {"HSE06": 0.53, "DD-r²SCAN": 1.12, "HISS": 0.97, "r²SCAN": 0.05}, "distance_between_the_minima_u½Å": {"HSE06": 1.02, "DD-r²SCAN": 1.1, "HISS": 1.13, "r²SCAN": 0.89}, "longest_move_of_an_atom_Å": {"HSE06": 0.13, "DD-r²SCAN": 0.15, "HISS": 0.15, "r²SCAN": 0.11}, "part_of_each_relaxation_energy_from_ions_beyond_the_cell_eV": 0.21, "states": [{"charge": 1, "net_spin_μB": 1, "structure_in_HSE06": "One N lies between the sites, with 1 N at 1.40 Å, 1 B at 1.52 Å and 1 Si at 1.96 Å. One B lies 0.39 Å from a 4-fold site of Si, with 3 N at 1.45 to 1.52 Å. One B lies 0.68 Å from a 4-fold site of Si, with 3 N at 1.46 to 1.49 Å. A 3-fold site of N is empty, 1.29 Å from the N, 1.92 Å from the B and 2.40 Å from the B.", "relaxation_is_a_rough_one_from_an_extended_curve_in": "HSE06 and r²SCAN", "relaxation_energy_eV": {"HSE06": 0.77, "DD-r²SCAN": 0.89, "HISS": 0.93, "r²SCAN": 0.63}, "phonon_energy_meV": {"HSE06": 67, "DD-r²SCAN": 67, "HISS": 67, "r²SCAN": 61}, "Huang_Rhys_factor": {"HSE06": 9.9, "DD-r²SCAN": 12.0, "HISS": 12.0, "r²SCAN": 8.6}}, {"charge": 0, "net_spin_μB": 0, "structure_in_HSE06": "One N lies between the sites, with 1 B at 1.46 Å, 1 N at 1.48 Å and 1 Si at 1.78 Å. One B lies 0.33 Å from a 4-fold site of Si, with 3 N at 1.46 to 1.48 Å. One B lies 0.67 Å from a 4-fold site of Si, with 3 N at 1.46 to 1.50 Å. A 3-fold site of N is empty, 1.21 Å from the N, 1.87 Å from the B and 2.40 Å from the B.", "relaxation_energy_eV": {"HSE06": 0.88, "DD-r²SCAN": 0.98, "HISS": 1.01, "r²SCAN": 0.74}, "phonon_energy_meV": {"HSE06": 78, "DD-r²SCAN": 78, "HISS": 78, "r²SCAN": 78}, "Huang_Rhys_factor": {"HSE06": 10.0, "DD-r²SCAN": 12.0, "HISS": 12.0, "r²SCAN": 8.5}}], "electron_capture": {"reaction": "B_Si–B_Si(+1) + e⁻ → B_Si–B_Si(0)", "centre": "attractive", "energy_released_eV": {"HSE06": 5.24, "DD-r²SCAN": 5.83, "HISS": 5.66, "r²SCAN": 4.94}, "barrier_on_the_curves_eV": {"HSE06": "over 2.5", "DD-r²SCAN": "over 2.5", "HISS": "over 2.5", "r²SCAN": "over 2.5"}, "Marcus's_barrier_eV": {"HSE06": "over 2.5", "DD-r²SCAN": "over 2.5", "HISS": "over 2.5", "r²SCAN": "over 2.5"}, "emitted_light_eV": {"HSE06": 4.36, "DD-r²SCAN": 4.85, "HISS": 4.65, "r²SCAN": 4.19}, "its_width_at_0_K_eV": {"HSE06": 0.65, "DD-r²SCAN": 0.67, "HISS": 0.68, "r²SCAN": 0.63}, "absorbed_light_that_frees_the_carrier_eV": {"DD-r²SCAN": 6.71, "HISS": 6.59}, "doubts_on_the_cross_section": "In HSE06 the capture releases over three times its relaxation energy, where one vibration gives far too little, and other routes usually take over. The coupling along the line is very weak, as it is where symmetry forbids it, so other vibrations, or a band just past the edge, may carry the capture. An attractive centre often captures much faster through its hydrogen-like states.", "direct_multiphonon_cross_section_at_300_K_cm²": {"HSE06": "under 1e-24", "DD-r²SCAN": "under 1e-24", "HISS": "under 1e-24", "r²SCAN": "under 1e-24"}, "in_HSE06": {"coupling_eV_per_u½Å": 0.0005, "coupling_taken_at": "B_Si–B_Si(+1)", "Sommerfeld_factor_at_300_K": 14.0}}, "hole_capture": {"reaction": "B_Si–B_Si(0) + h⁺ → B_Si–B_Si(+1)", "centre": "neutral", "energy_released_eV": {"HSE06": 0.53, "DD-r²SCAN": 1.12, "HISS": 0.97, "r²SCAN": 0.05}, "barrier_rests_on_an_extended_curve_in": "HSE06, DD-r²SCAN and r²SCAN", "barrier_on_the_curves_eV": {"HSE06": 0.02, "DD-r²SCAN": 0.02, "HISS": 0.0}, "Marcus's_barrier_eV": {"HSE06": 0.03, "DD-r²SCAN": 0.01, "HISS": 0.0, "r²SCAN": 0.15}, "emitted_light_eV": {"DD-r²SCAN": 0.24}, "absorbed_light_that_frees_the_carrier_eV": {"HSE06": 1.41, "DD-r²SCAN": 2.1, "HISS": 1.98, "r²SCAN": 0.79}, "direct_multiphonon_cross_section_at_300_K_cm²": {"HSE06": 9.9e-15, "DD-r²SCAN": 1.4e-14, "HISS": 1.9e-14, "r²SCAN": 1.6e-16}, "its_range_among_the_hybrids_in_decades": 0.3, "in_HSE06": {"coupling_eV_per_u½Å": 0.085, "coupling_taken_at": "B_Si–B_Si(+1)", "Sommerfeld_factor_at_300_K": 1.0, "coefficient_at_300_K_cm³_per_s": 1.1e-07, "cross_section_cm²": {"150 K": 1.4e-14, "450 K": 7.7e-15}, "its_activation_energy_near_300_K_eV": -0.02}}, "agreement_between_methods": {"the_level_lies": {"in the gap's lower half": "HSE06, DD-r²SCAN, HISS and r²SCAN"}, "the_lower_barrier_on_the_curves_is": {"the hole's": "HSE06, DD-r²SCAN, HISS and r²SCAN"}, "the_electron's_capture_is": {"inverted": "HSE06, DD-r²SCAN, HISS and r²SCAN"}, "the_hole's_capture_is": {"not inverted": "HSE06 and r²SCAN", "inverted": "DD-r²SCAN and HISS"}, "range_of_λ_among_the_hybrids_as_percent_of_its_mean": 16}, "atoms_in_HSE06": {"orbital_that_takes_the_carrier": "By Löwdin's projections at x = 0.5 and one k-point, which can make like atoms differ, it has 63% on N1 (mostly p) and 5% on N2 (mostly p), and 3% on the half of the atoms that is furthest from the defect.", "bonds_and_near_distances_that_change_most_Å_from_+1_to_0": ["Si1–N1 1.959 → 1.784", "N1–N2 1.403 → 1.482", "N1–B1 1.516 → 1.460", "Si1–N8 1.729 → 1.783", "Si3–N2 1.787 → 1.752", "Si2–N2 1.785 → 1.751"], "columns": "atom | place at x = 0, in Å from the defect's middle | move to x = 1, in Å | moments at x = 0 and 1, in μB | Bader charges likewise", "nearest_atoms": ["N1 | -1.18 -0.69 0.00 | 0.08 -0.01 0.00 | 0.62 0.00 | -1.01 -1.53", "B1 | -1.19 0.83 0.00 | 0.00 -0.07 0.00 | 0.02 0.00 | 2.28 2.30", "B2 | 2.27 0.45 0.00 | 0.00 0.00 0.00 | 0.00 0.00 | 2.27 2.27", "N2 | -2.58 -0.81 -0.01 | -0.01 0.02 0.00 | 0.09 0.00 | -1.48 -1.62", "N3 | -1.29 1.42 -1.33 | 0.01 0.00 0.00 | 0.02 0.00 | -2.33 -2.35", "N4 | -1.29 1.42 1.32 | 0.01 0.00 0.00 | 0.02 0.00 | -2.33 -2.35", "N5 | 1.61 1.75 0.00 | 0.01 0.00 0.00 | 0.00 0.00 | -2.34 -2.34", "N6 | 2.60 -0.20 -1.30 | 0.00 0.00 0.00 | 0.00 0.00 | -2.34 -2.34", "N7 | 2.60 -0.20 1.31 | 0.00 0.00 0.00 | 0.00 0.00 | -2.34 -2.34", "Si1 | -0.27 -2.42 0.00 | -0.05 0.12 0.00 | 0.01 0.00 | 3.14 3.16", "N8 | 1.39 -2.90 0.00 | -0.02 0.04 0.00 | 0.00 0.00 | -2.36 -2.35", "Si2 | -3.49 -1.14 1.49 | 0.03 0.01 -0.02 | 0.03 0.00 | 3.18 3.18", "Si3 | -3.49 -1.14 -1.50 | 0.03 0.01 0.03 | 0.03 0.00 | 3.18 3.18"]}, "curves_in_HSE06": {"columns": "x | Q in u½Å | the cell's energy in eV above its own minimum, of B_Si–B_Si(+1) | of B_Si–B_Si(0). Brackets mark a point that the curve leaves out, as one charge's electrons are changing their state there or before it, and a dash one that wasn't obtained.", "points": ["-2.17 | -2.21 | 2.602 | 5.798", "-1.59 | -1.62 | 1.399 | 4.000", "-1.03 | -1.06 | 0.598 | 2.569", "-0.50 | -0.51 | 0.140 | 1.453", "0.00 | 0.00 | 0.000 | 0.675", "0.25 | 0.26 | 0.035 | 0.389", "0.50 | 0.51 | 0.141 | 0.177", "0.75 | 0.77 | 0.313 | 0.046", "1.00 | 1.02 | (0.534) | 0.000", "1.44 | 1.47 | (0.874) | 0.154", "1.86 | 1.90 | – | 0.622", "2.27 | 2.31 | – | 1.426", "2.66 | 2.72 | – | 2.633"]}, "host_crystal": {"primitive_cell_Å": ["0.0000 0.0000 -2.9061", "3.8027 -6.5865 0.0000", "-7.6055 0.0000 0.0000"], "supercell_matrix": [[0, 2, 1], [0, 1, -1], [-4, -1, 0]], "nearest_image_Å": 13.2, "means_over_directions_in_r²SCAN": {"optical_permittivity": 4.02, "static_permittivity": 7.75, "mean_longitudinal_optical_phonon_meV": 130}, "masses_of_one_band_and_valley_in_HSE06": {"electron": {"density_of_states": 0.71, "harmonic_mean": 0.47}, "hole": {"density_of_states": 1.0, "harmonic_mean": 0.96}}}, "run_times": ["HSE06 relaxation and search for lower electronic states in our DFT code, 3 runs (168 atoms): 16 to 20 s each on one H100.", "HSE06 in our DFT code: both charges' relaxations, the points of both curves, and the searches for lower electronic states (168 atoms): 114 s on one H100.", "HSE06 relaxation of the perfect supercell, and band edges in the primitive cell, in our DFT code (168 atoms): 27 s on one H200.", "HSE06 electron–phonon couplings with the band edges in our DFT code (168 atoms): 101 s on one H100.", "DD-r²SCAN in our DFT code: both charges' relaxations, the points of both curves, and the searches for lower electronic states (168 atoms): 140 s on one H100.", "DD-r²SCAN relaxation of the perfect supercell, and band edges in the primitive cell, in our DFT code (168 atoms): 17 s on one H200.", "HISS in our DFT code: both charges' relaxations, the points of both curves, and the searches for lower electronic states (168 atoms): 167 s on one H100.", "HISS relaxation of the perfect supercell, and band edges in the primitive cell, in our DFT code (168 atoms): 37 s on one H200.", "r²SCAN in our DFT code: both charges' relaxations, the points of both curves, and the searches for lower electronic states (168 atoms): 424 s on 32 vCPUs (Intel Xeon 6975P-C).", "r²SCAN relaxation of the perfect supercell, and band edges in the primitive cell, in our DFT code (168 atoms): 12 s on 32 vCPUs (AMD EPYC)."]}